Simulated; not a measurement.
{"formula": "Rb2LiLa(BO3)2", "space_group": "P2_1/c", "property": "lattice thermal conductivity", "of": {"temperature_K": 600}, "method": {"name": "the phonons' Boltzmann equation with three-phonon, four-phonon and isotope scattering, and wave-like tunnelling between branches, on forces from r²SCAN", "program": "The DFT code, phono3py 4.13 and FourPhonon 1.3, with our own scripts for the force constants", "known_error": "In our tests near 300 K, some in PBEsol, crystals that were too anharmonic for this method or had imaginary modes came out at 0.3 to 4 times the measured value."}, "notes": ["An element's sites are numbered in the order in which the structure lists them.", "Wavevectors q are in the reciprocal axes of the conventional cell.", "The remaining notes are on the crystal's structure and ground state.", "The gap in r²SCAN is typically 20 to 30% too narrow, by our tests."], "caution": "Some of these results are doubtful; see the notes after them.", "structure": {"cell": {"a": 7.233, "b": 9.775, "c": 10.201, "beta": 90.81}, "sites": [["Rb", "4e", 0.18, 0.0774, 0.0808], ["Rb", "4e", 0.2548, 0.0895, 0.4569], ["Li", "4e", 0.0583, 0.1544, 0.756], ["La", "4e", 0.3562, 0.7336, 0.2601], ["B", "4e", 0.1765, 0.7279, 0.0048], ["B", "4e", 0.3458, 0.0659, 0.7695], ["O", "4e", 0.087, 0.6817, 0.8939], ["O", "4e", 0.0873, 0.7172, 0.61], ["O", "4e", 0.1956, 0.5152, 0.2981], ["O", "4e", 0.3177, 0.2044, 0.7473], ["O", "4e", 0.3693, 0.7196, 0.0097], ["O", "4e", 0.4805, 0.5093, 0.7423]], "relaxed_in": "r²SCAN", "starting_structure": "a measured one from the Crystallography Open Database"}, "values": {"conductivity_W_per_m_K": null}, "ground_state": {"method": "r²SCAN", "program": "dft", "energy_above_hull_meV_per_atom": 0, "magnetic_order": "none"}, "notes_on_the_results": {"notes": ["The conductivity isn't settled, since the calculation gives its phonons a mean width of 11.4% of their frequencies, which is too wide for the method, whose limit is 8%. That width may be the method's error, since the crystal has stiff bonds, with phonons up to 1371 cm⁻¹, and where such bonds swing, as in a molecular ion, this method can overstate four-phonon scattering. Without four-phonon scattering, whose calculated rates are unsure once they are so high, the mean width would be 5.5%. The fitted force constants give no imaginary phonon.", "The solution itself came to 0.74 W/(m K), as a mean over directions. That and the figures below may be far off, and count as no values. In our tests, crystals that were too anharmonic mostly came out at 0.4 to 0.9 times their measured conductivities, but CuI at 4 times. The force constants were fitted to the forces in 70 randomly displaced supercells, with Born charges found by perturbation theory with r²SCAN.", "By direction, the solution came to 0.72 W/(m K) along a, 0.70 along b and 0.80 along c.", "The heat capacity is 2.42 MJ/(m³ K). In displacements as large as classical thermal motion's, the cubic forces are 22% of the harmonic ones. The strongest bonds set that figure, which says little of a loosely held atom. Over all the modes, most of which carry little heat, the phonons' widths are on average 11.4% of their frequencies, and would be 5.5% without four-phonon scattering. Four-phonon collisions make 25% of the scattering of those that carry the heat.", "Half of the heat is carried by phonons below 34 cm⁻¹, and nine tenths below 299, in a spectrum that reaches 1371 and whose widest gap runs from 939 to 1200. Half is carried by free paths of over 5.1 nm, in modes that hold 0.42% of the heat capacity. Half is carried by phonons that are faster than 2.0 km/s, and half by those that live longer than 2.5 ps. These medians follow whichever modes still carry the heat, so more scattering can raise them.", "By frequency, in steps of 100 cm⁻¹ from zero, the shares of the heat are 77, 5, 7, 4, 1 and 2%, with 3% above 600. By branch, counted from the lowest at each wavevector, the first 6 carry 26, 27, 8, 1, 1 and 1%, and the other 138 together 34%.", "These are the 8 modes with the largest shares of the heat on this mesh of 75 wavevectors, each with its number of equivalent wavevectors, its frequency, speed and lifetime, and their joint share: branch 3 at q = (0, 1/5, 0), ×2, 33 cm⁻¹, 4.6 km/s, 4.6 ps, 6.5%; branch 2 at q = (0, 0, 1/3), ×2, 28 cm⁻¹, 2.4 km/s, 6.8 ps, 5.1%; branch 1 at q = (0, 1/5, 0), ×2, 14 cm⁻¹, 2.0 km/s, 17 ps, 4.5%; branch 2 at q = (1/5, 1/5, 0), ×4, 29 cm⁻¹, 2.4 km/s, 4.3 ps, 4.2%; branch 2 at q = (0, 1/5, 1/3), ×4, 34 cm⁻¹, 2.5 km/s, 3.2 ps, 4.1%; branch 1 at q = (0, 0, 1/3), ×2, 23 cm⁻¹, 2.0 km/s, 7.7 ps, 4.1%; branch 2 at q = (1/5, 0, 0), ×2, 23 cm⁻¹, 2.3 km/s, 7.3 ps, 4.1%; branch 2 at q = (0, 1/5, 0), ×2, 17 cm⁻¹, 2.4 km/s, 8.1 ps, 3.2%. The modes nearest Γ also stand for the longer waves that the mesh misses, so their shares, and those of the lowest frequencies, depend on the mesh. The four-phonon rates are sampled at random, so the lifetime and share of a mode that is scattered mostly that way can be far off.", "It would be 15% higher without four-phonon scattering, 1% higher with one isotope of each element, and the same by relaxation times, which treat every collision as resisting the flow. Tunnelling between modes gives 62% of it, or 0.46 W/(m K), which is left out of the shares of the heat above. Our own correction for the longest sound waves, which phono3py's mesh samples poorly, gives 7% of the conductivity. In grains of 100 nm, whose walls scatter every phonon, it is 0.72 W/(m K), or 97% as much. That includes 0.46 W/(m K) of tunnelling, which was calculated again with the walls' scattering added to the modes' widths. Of the heat in those grains, tunnelling aside, half is carried below 36 cm⁻¹ and nine tenths below 316, and the lowest three branches carry 59%. With tunnelling, the conductivity within such a grain is 0.71 W/(m K) along a, 0.67 along b and 0.78 along c. Tunnelling isn't calculated again for the mean values without four-phonon scattering and with one isotope of each element, but is held at 0.46 W/(m K).", "By the fitted force constants, the lowest optical mode at Γ is 41 cm⁻¹, with 80% of its kinetic energy on Rb (60% on Rb1 and 20% on Rb2) and 13% on O; and the lowest mode of the waves that double the cell, at q = (0, 1/2, 0), is 32 cm⁻¹, moving the atoms mostly along c, with 44% of its kinetic energy on Rb (25% on Rb2 and 20% on Rb1), 30% on La and 20% on O. Under 40 cm⁻¹ the fit can be off by tens of cm⁻¹, and can hide a weak instability. A mode can be low because its atoms are heavy, so these shares needn't show which atom is held most loosely.", "At 600 K its phonons are strongly damped. Heat then also shifts their frequencies, which is left out, and can change the value by a third or more. The widths and the four-phonon share may be too high, and the conductivity too low, since the crystal has stiff bonds, with phonons up to 1371 cm⁻¹, and where such bonds swing, as in a molecular ion, this method can overstate four-phonon scattering.", "A separate calculation of its harmonic spectrum, by frozen waves, found no imaginary mode at its own wavevectors."]}, "run_times": {"this_property": ["Drawing of randomly displaced supercells: 6 s on 4 vCPUs (AMD EPYC).", "r²SCAN single point, 74 runs: from 15 s (144 atoms, 2 k-points) to 2.6 min (240 atoms, 4 k-points) on 16 vCPUs, summing to 54 min.", "r²SCAN DFPT permittivity and Born charges with their ground state (48 atoms, 16 k-points, further k-points of its own for the field's response): 41 s on 16 vCPUs (AMD EPYC).", "phono3py and FourPhonon, phonon Boltzmann transport with three-phonon scattering and randomly sampled four-phonon processes, after a fit of force constants to given forces (48 atoms, 75 three-phonon q-points): 34 min on 16 vCPUs (AMD EPYC).", "Together these used 24 vCPU-hours."]}}